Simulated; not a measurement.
{"formula": "BaTaO2N", "space_group": "P4/mmm", "property": "relaxed structure and formation energy", "method": {"name": "r²SCAN", "program": "dft", "known_error": "On oxides and halides in our tests, it missed measured formation enthalpies by 0.07 eV per atom and volumes by 1% on average. Its competing phases and elements may have used any of our builds. Put on one zero, their energies agreed within 0.13 meV per atom in nine of ten, but about one magnetic run in fifty ended in another state."}, "notes": ["The values with spin–orbit coupling rest on a further run, with no atom moved. All the others leave it out.", "The hull is built from a list of measured and predicted phases of these elements, in the same method. Most of those were relaxed by a learned potential and then loosely by DFT, which in a few left the potential's cell as it was.", "In our tests the cohesive energies of 22 transition metals missed by 0.4 eV per atom on average, and a compound carries its elements' errors in proportion.", "The formation energy is relative to bcc Ba, bcc Ta, O₂ molecules and N₂ molecules.", "The relaxed crystal is itself among the listed phases, one from the Materials Project."], "caution": "Some of these results are doubtful; see the notes after them.", "values": {"formation_energy_eV_per_atom": -2.584, "energy_above_hull_meV_per_atom": 76, "cohesive_energy_eV_per_atom": 6.68, "band_gap_eV": 0.72, "gap_is_direct": true, "least_direct_gap_eV": 0.72, "density_g_per_cm3": 8.76, "volume_Å3_per_atom": 13.8, "magnetic_order": "none", "formation_energy_with_spin_orbit_eV_per_atom": -2.581, "band_gap_with_spin_orbit_eV": 0.63, "least_direct_gap_with_spin_orbit_eV": 0.63, "dimensions_of_bonding": 3, "is_polar": false, "nearest_neighbours_Å": {"Ta–N": 2.05, "Ta–O": 2.05, "Ba–N": 2.9}, "neighbours": {"Ba": "4 N at 2.90 Å and 8 O at 2.90 Å [BaN₄O₈ cuboctahedron]", "Ta": "4 O at 2.05 Å and 2 N at 2.05 Å [TaO₄N₂ octahedron]", "O": "2 Ta at 2.05 Å (180° apart) and 4 Ba at 2.90 Å", "N": "2 Ta at 2.05 Å (180° apart) and 4 Ba at 2.90 Å"}, "shortest_distances_of_other_pairs_Å": {"Ba–Ta": 3.55}, "lowest_mixture_of_other_formulas": [{"formula": "Ba2TaO3N", "space_group": "Cmcm", "share_of_atoms": 0.467, "formation_energy_eV_per_atom": -2.75, "structure_is_from": "OQMD"}, {"formula": "Ba5Ta4O15", "space_group": "P-3m1", "share_of_atoms": 0.32, "formation_energy_eV_per_atom": -3.315, "structure_is_from": "the Materials Project"}, {"formula": "Ta3N5", "space_group": "Cmcm", "share_of_atoms": 0.213, "formation_energy_eV_per_atom": -1.274, "structure_is_from": "the Materials Project"}], "energy_above_that_mixture_meV_per_atom": 32}, "measured": ["Measured on BaTaO2N (cubic perovskite, Pm-3m): band gap 1.8 eV (powder, diffuse reflectance).", "Measured on BaTaO2N (perovskite, Pm-3m): optical gap 1.9 eV (powder, 298 K, diffuse reflectance onset)."], "structure": {"cell": {"a": 4.101, "c": 4.104}, "sites": [["Ba", "1a", 0, 0, 0], ["Ta", "1d", 0.5, 0.5, 0.5], ["O", "2e", 0, 0.5, 0.5], ["N", "1c", 0.5, 0.5, 0]], "relaxed_in": "r²SCAN", "before_relaxation": {"source": "a calculated one from the Materials Project", "space_group": "P4/mmm", "cell": {"a": 4.134, "c": 4.143}, "sites": [["Ba", "1a", 0, 0, 0], ["Ta", "1d", 0.5, 0.5, 0.5], ["O", "2e", 0, 0.5, 0.5], ["N", "1c", 0.5, 0.5, 0]]}}, "notes_on_the_results": {"notes": ["A learned potential took the relaxation's first steps, and DFT finished it. Its relaxation looked for no distortion of lower symmetry, except any that an order of spins or orbitals brings. A separate calculation of its harmonic phonons, in the same method, gave an imaginary mode. That may mean that the crystal would distort at 0 K. These values are for the structure as given.", "Through its 8 O and 4 N, Ba shares faces with 6 Ba and 8 Ta, and corners with 12 Ba. Through its 4 O and 2 N, Ta shares faces with 8 Ba, and corners with 6 Ta (Ta–O/N–Ta 180°).", "The crystal lies 76 meV per atom above another structure of this formula, one from our own calculations in space group P3_121. That structure has a formation energy of −2.660 eV per atom and 13.9 Å³ per atom, and is listed with 15 atoms in its primitive cell. On its own mesh of k-points, that structure's gap is 1.8 eV in r²SCAN.", "No moments survive from a start with parallel spins.", "The band gap is direct, at Γ.", "At its size, the gap in r²SCAN is typically 20 to 40% too narrow, by our tests, and can be under half the real one."]}, "run_times": {"relaxation_and_ground_state": ["r²SCAN single point, 4 runs (5 atoms): from 5 s (180 k-points) to 8 s (588 k-points) on 4 vCPUs (AMD EPYC), summing to 29 s.", "r²SCAN relaxation (5 atoms, 250 k-points, 4 steps): 8 s on 4 vCPUs (AMD EPYC).", "r²SCAN single point with band energies, 2 runs (5 atoms, 320 k-points): 6 s (bands at 168 k-points) and 6 s (bands at 3 k-points) on 4 vCPUs (AMD EPYC).", "r²SCAN+SOC single point with band energies (5 atoms, 180 k-points, bands at 11 k-points): 10 s on 4 vCPUs (AMD EPYC).", "Together these used 3.9 vCPU-minutes."]}}